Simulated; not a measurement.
{"formula": "W2MoTe2Se4", "space_group": "P-6m2", "property": "orbital make-up of the electronic states", "method": {"name": "r²SCAN+rVV10, with Löwdin's projections of the states", "program": "our DFT code", "known_error": "In our tests on 61 crystals, our DFT code and VASP agreed within 0.05 eV on a centre and 1 point on a share nine times in ten, but another choice of orbitals often changes a share by 10 to 60% of itself, and typically moves a centre by 0.1 eV, or by 0.3 for an early metal's d and 0.7 for a metal's p."}, "notes": ["Our DFT code projects the states on free atoms' orbitals, made orthogonal by Löwdin's method, and our own script averages over energy, so counts and shares are approximate.", "A shell's centre is the mean energy of the middle 80% of its filled states, over all its element's atoms, and its marks are the means around their 10% and 90% points. Its count includes its share of the bonds, so a formally empty shell has one too.", "Energies are from the valence-band top, and states are counted down to −17 eV. A shell may have gaps between its marks, so its centre is a mean and needn't be a level. Weight in a distant band can pull a mark far out, and the centre too.", "The shares of the highest filled and the lowest empty state are means over any states that are degenerate with them. Those within 0.3 eV can differ, since a flatter band nearby can outweigh that state.", "The rest of the states lies in shells that aren't named, such as most elements' outer s, or in no orbital, as between the atoms. Most metals' empty p shells aren't projected on, so their neighbours' counts and shares take in part of that weight.", "These states are calculated without spin–orbit coupling, which would split Se 4p, Te 5p and W 5d.", "The remaining notes are on the crystal's structure and ground state.", "Without spin–orbit coupling, a narrow gap in r²SCAN+rVV10 of a compound of Sb, Te, Hg or Tl can be too wide as well as too narrow."], "structure": {"cell": {"a": 3.372, "c": 20.915}, "sites": [["W", "2g", 0, 0, 0.3295], ["Mo", "1c", "1/3", "2/3", 0], ["Te", "2g", 0, 0, 0.089], ["Se", "2h", "1/3", "2/3", 0.251], ["Se", "2h", "1/3", "2/3", 0.4079]], "relaxed_in": "r²SCAN+rVV10", "starting_structure": "a calculated one from the Alexandria database"}, "values": {"filled_shells": {"W 5d": {"electrons_per_atom": 5.0, "centre_eV": -3.34, "lower_mark_eV": null, "upper_mark_eV": -1.1}, "Mo 4d": {"electrons_per_atom": 5.5, "centre_eV": -2.29, "lower_mark_eV": -6.4, "upper_mark_eV": -0.4}, "Te 5s": {"electrons_per_atom": 1.8, "centre_eV": -11.32, "lower_mark_eV": -12.8, "upper_mark_eV": -6.2}, "Te 5p": {"electrons_per_atom": 4.0, "centre_eV": -3.2, "lower_mark_eV": -5.8, "upper_mark_eV": -0.7}, "Se 4p": {"electrons_per_atom": 4.3, "centre_eV": -3.92, "lower_mark_eV": -6.2, "upper_mark_eV": -1.8}}, "shares_within_0.3_eV_of_the_valence_band_top_percent": {"Te 5p": 46, "Mo 4d": 45, "W 5d": 3, "Se 4p": 1, "the rest": 4}, "shares_within_0.3_eV_of_the_conduction_band_bottom_percent": {"W 5d": 44, "Mo 4d": 24, "Te 5p": 13, "Se 4p": 10, "Te 5s": 1, "the rest": 8}, "shares_of_the_highest_filled_state_percent": {"Te 5p": 90, "Mo 4d": 7, "the rest": 3}, "shares_of_the_lowest_empty_state_percent": {"W 5d": 83, "Se 4p": 5, "the rest": 12}}, "ground_state": {"method": "r²SCAN+rVV10", "program": "our DFT code", "energy_above_hull_meV_per_atom": 40, "magnetic_order": "none"}, "repeats": [{"of": "the analysis of the shells", "report": ["Where the record gives no value, any figure that this repeat has for it isn't a value either.", "Our own script projected VASP's r²SCAN+rVV10 states of our DFT code's structure on free atoms' orbitals, made orthogonal by Löwdin's method, so counts and shares are approximate.", "Filled states per atom, of the shells that this analysis covers, with their centre, and in brackets their mean energies around the 10% and the 90% mark: W 5d, 5.0 electrons at −3.33 eV (−8.15 to −1.07); Mo 4d, 5.5 electrons at −2.30 eV (−6.39 to −0.42); Te 5s, 1.8 electrons at −11.32 eV (−12.81 to −6.24); Te 5p, 4.0 electrons at −3.20 eV (−5.78 to −0.75); Se 4p, 4.3 electrons at −3.91 eV (−6.22 to −1.84).", "Energies are from the valence-band top, and states are counted down to −17 eV. A shell may have gaps between its marks, and a little weight in a distant band can pull either one far out."]}, {"of": "the analysis of the band edges", "report": ["Where the record gives no value, any figure that this repeat has for it isn't a value either.", "Our own script projected VASP's r²SCAN+rVV10 states of our DFT code's structure on free atoms' orbitals, made orthogonal by Löwdin's method, so counts and shares are approximate.", "States within 0.3 eV of the valence-band top: 46% Te 5p, 45% Mo 4d, 3% W 5d, 1% Se 4p and 4% in other orbitals. The highest filled state itself is 90% Te 5p, 7% Mo 4d and 3% in other orbitals.", "States within 0.3 eV of the conduction-band bottom: 44% W 5d, 24% Mo 4d, 13% Te 5p, 10% Se 4p, 1% Te 5s and 8% in other orbitals. The lowest empty state itself is 83% W 5d, 5% Se 4p and 12% in other orbitals.", "The analysis covers only W 5d, Mo 4d, Te 5s, Te 5p and Se 4p, so any other shell, such as the s of W and Mo, counts among the other orbitals, however large its part."]}], "notes_on_the_results": {"notes": ["Part of W 5d lies far down, among the s bands, which pull its lower mark down to −8.2 eV, so that isn't given as a value."]}, "run_times": {"this_property": ["Our DFT code, r²SCAN+rVV10 single point with density of states (9 atoms, 300 k-points, 1,083-point k-mesh for the density of states): 29 s on 16 vCPUs (AMD EPYC)."]}}